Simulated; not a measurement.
{"formula": "Zn2SnSe4", "space_group": "I-4", "property": "point defect", "of": {"defect": "Se vacancy"}, "method": {"name": "DD-RSH-CAM supercell at one k-point, with the atoms held where r²SCAN+rVV10 left them after a search in PBEsol, and corrected for its size", "program": "VASP 6.6.1, with our DFT code for the band gap and the permittivities, and pydefect 0.10.1 for the correction", "known_error": "Seven anion vacancies' levels were 0.2 eV from measured ones on average."}, "notes": ["Charges from +2 to −2 were calculated, in a supercell of 56 atoms whose images lie 11.2 Å apart. There, at one mean-value k-point, away from Γ, VASP relaxed 13 defect structures with PBEsol, and then, with r²SCAN+rVV10, the best at each charge that the defect held. A relaxation stops, often at its first step in the second functional, once it is predicted to gain under 4 meV more in the first or 8 meV in the second, and that gain is counted. One that runs out of steps may have up to 50 meV left. The size correction (after Kumagai and Oba) uses a static permittivity of 10.3 to 10.5 by axis.", "The remaining notes are on the crystal's structure and ground state.", "The gap in r²SCAN+rVV10 is typically 20 to 30% too narrow, by our tests.", "With spin–orbit coupling a gap in r²SCAN+rVV10 is usually too narrow, so it needn't be nearer the real one than the gap without."], "caution": "Some of these results are doubtful; see the notes after them.", "values": {"host_band_gap_eV": 2.14, "stable_charges": [2, 1, 0], "transition_levels": [{"charges": "+2/+1", "above_valence_band_eV": 0.57, "below_conduction_band_eV": 1.57}, {"charges": "+1/0", "above_valence_band_eV": 0.66, "below_conduction_band_eV": 1.49}]}, "structure": {"cell": {"a": 5.586, "c": 11.244}, "sites": [["Zn", "2a", 0, 0, 0], ["Zn", "2c", 0, 0.5, 0.25], ["Sn", "2b", 0, 0, 0.5], ["Se", "8g", 0.2277, 0.2586, 0.8634]], "relaxed_in": "r²SCAN+rVV10", "starting_structure": "a calculated one from the Alexandria database"}, "ground_state": {"method": "r²SCAN+rVV10", "program": "our DFT code", "energy_above_hull_meV_per_atom": 27, "magnetic_order": "none"}, "notes_on_the_results": {"notes": ["VASP then ran DD-RSH-CAM on five of the defect's structures and on the perfect cell, with the atoms held. Those are the states that were stable in r²SCAN or might become so, and the hybrid hasn't tested any other charge. The valence-band top is the perfect cell's highest level, moved by r²SCAN's step from its k-point to the true top, and the gap of 2.1 eV is DD-RSH-CAM's by our DFT code. These values leave out spin–orbit coupling, which narrows the ground state's gap by 0.11 eV. DD-RSH-CAM's share of exact exchange falls from 100% at short range to 14% at long range, which is the inverse of the crystal's electronic permittivity, and is half way between at 0.4 Å.", "As the Fermi level rises through the gap, the defect's charge goes from +2 to +1, then 0. (+2/+1) lies 0.57 eV above the valence-band top and 1.57 eV below the conduction-band bottom. (+1/0) lies 0.66 eV above the valence-band top and 1.49 eV below the conduction-band bottom. No negative state was found to be stable in the gap.", "Counting from the valence-band top, the study from r²SCAN+rVV10's energies, in HSE06's gap of 1.8 eV, has (+2/+1) at 0.16 eV; (+1/0) at 0.35 eV. That puts (+2/+1) 1.61 eV and (+1/0) 1.42 eV below HSE06's conduction-band bottom.", "At a charge of +2, its 2 nearest Zn (at first 2.46 Å away) move about 0.6 Å outwards, and its nearest Sn (at first 2.55 Å away) moves about 0.7 Å outwards. At a charge of +1, with one unpaired electron and 60% of the atoms' spin on one Sn and one Se, its 2 nearest Zn (at first 2.46 Å away) move about 0.6 Å outwards, and its nearest Sn (at first 2.55 Å away) moves about 0.15 Å inwards. At a charge of 0, its 2 nearest Zn (at first 2.46 Å away) move about 0.5 Å outwards, and its nearest Sn (at first 2.55 Å away) moves about 0.6 Å inwards.", "The charge +1 is stable by only 0.05 eV, which is within this method's error, so it may not be stable at all.", "Another form of this crystal is 2 meV per atom lower, so this one may be unstable to a distortion that this supercell can't hold."]}, "run_times": {"this_property": ["Our DFT code, r²SCAN DFPT permittivity and Born charges with their ground state (7 atoms, 128 k-points, further k-points of its own for the field's response): 29 s on 16 vCPUs (AMD EPYC).", "Our DFT code, RPA@r²SCAN dielectric matrix at one q-point with its ground state (7 atoms, 4 k-points, 732 empty bands, 150 eV screening cutoff): 14 s on 16 vCPUs (AMD EPYC).", "Our DFT code, DD-RSH-CAM single point (7 atoms, 5×5×5 k-mesh): 64 s on 16 vCPUs (AMD EPYC).", "Our DFT code, DD-RSH-CAM's screened stand-in single point with band energies (7 atoms, 5×5×5 k-mesh, bands at 2 k-points): 1.9 min on 16 vCPUs (AMD EPYC).", "Our DFT code, r²SCAN single point, 2 runs (7 atoms): 6 s (4×4×4 k-mesh) and 11 s (245 k-points) on 4 vCPUs (AMD EPYC).", "Our DFT code, r²SCAN single point with band energies, 3 runs (7 atoms): from 7 s (4×4×4 k-mesh, bands at 3 k-points) to 11 s (4×4×4 k-mesh, bands at 49 k-points) on 4 vCPUs (AMD EPYC), summing to 26 s.", "Our DFT code, HSE06 single point with band energies (7 atoms, 5×5×5 k-mesh, bands at 2 k-points): 86 s on 16 vCPUs (AMD EPYC).", "Our DFT code, r²SCAN DFPT Γ-point phonons, permittivity and Born charges with their ground state (7 atoms, 128 k-points, further k-points of its own for the field's response): 49 s on 16 vCPUs (AMD EPYC).", "pydefect, finite-size charge corrections, 18 runs: 2 to 3 s each on 4 vCPUs (AMD EPYC), summing to 49 s.", "Its runs, timed or not, include those on the perfect crystal, and the semilocal search for the defect's structures."]}}